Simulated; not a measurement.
{"material": "amorphous Nb₀.₉Hf₀.₁O₂.₄₅ on Ge", "family": "amorphous insulators on silicon, germanium and other cubic channels", "design": {"channel": "Ge", "host": "Nb", "guest": "Hf", "share": 0.1, "nitrogen": 0}, "what": "one periodic stack of amorphous Nb₀.₉Hf₀.₁O₂.₄₅ and Ge(001), with two interfaces", "formula": "Hf4Nb32Ge88O104", "method": "A stack is periodic, with two abrupt interfaces on Ge(001), and has no native oxide, interlayer, hydrogen or fixed charge. The insulator has just enough extra anions to take the electrons of the faces' cut bonds. The insulator was melted and quenched between the faces by the learned potential PET-MAD, with every mass set to 25 u, under restraints that keep the channel whole, its back bonds free of anions, the anions apart and the film unpolarised. Then r²SCAN relaxed it for up to about eight steps at one k-point, with the channel's inner planes held, and lined up the two sides by the potentials at their atoms. The insulator's edges are medians over 6 cells of the glass alone, which PET-MAD quenched and r²SCAN relaxed. They are from PBE0 with 1/ε∞ of exact exchange, in one snapshot of PET-MAD's zero-point and 300 K vibrations. The channel's edges are HSE06's at r²SCAN's lattice, with the valence edge raised as spin–orbit coupling raises r²SCAN's. The code is our DFT code, but for the channel's lattice and spin–orbit shift and the glass's ε∞, which are VASP's.", "check_against_measurements": {"summary": "This method failed its check, against internal photoemission from one group on 12 channels and photoemission from seven groups on silicon. Between channels, a change in the insulator's conduction edge over the channel's valence edge was 0.68 eV off (root mean square), where 0.5 was allowed and predicting no change gives 0.70. A change of insulator was 0.69 eV off for electrons, against 0.64, and 0.87 for holes, against 0.92. Without silica, both were about twice as far off as predicting no change. Against internal photoemission, the conduction edges of insulators other than silica lay 0.5 eV too low on silicon, on average, and 0.5 eV too high on germanium. Barriers for holes were 0.7 eV too high on average, and Al₂O₃'s and HfO₂'s on silicon 0.9 to 2.3 eV too high. Nine of the alloy channels weren't compared, SiGe among them. The channel's gap, which the barrier for electrons subtracts, is unchecked, as are the density, the permittivity and the bonds.", "properties": {}}, "caveats": ["The potential feels no long-range field, and it sets where the ions near the interface end up, and so the interface's dipole. Melting eight pairs again in r²SCAN moved their mean barriers by up to 0.7 eV, and the standard errors leave that out.", "A stack has a gap if r²SCAN gives it over 0.3 eV at its one k-point. The others are averaged in, and the mean is unsound if they are the majority.", "By our own rule, a cell is partly crystallised if its cations' strongest Bragg peak is over half a perfect crystal's. Glassy ones have 0.15 to 0.4 of it, and some lie between.", "The hybrid's gaps of these glasses can miss those of real films by about 2 eV either way. Silica's is 9.9 eV against a measured 8.9 (Afanas'ev and Stesmans, 2000)."], "this_stack": {"electron_barrier_ev": 2.017, "hole_barrier_ev": 2.719, "r2scan_gap_at_one_k_point_ev": 0.425}, "mean_of_all_stacks": {"electron_barrier_ev": 1.353, "hole_barrier_ev": 3.382, "percent_with_a_gap": 100.0}, "partly_crystallised": false, "strongest_bragg_peak_of_the_cations": 0.274, "mean_atom_of_the_channel_faces": {"bonds_to_insulator_anions": 1.938, "bonds_to_insulator_cations": 0.0, "bonds_along_the_face": 0.0, "share_with_under_four_bonds": 0.062}, "largest_force_left_ev_angstrom": 0.37, "quench_ps": 13.8, "structure_from_learned_potential": {"lattice_angstrom": [[11.361, 0.0, 0.0], [0.0, 11.361, 0.0], [0.0, 0.0, 37.832]], "sites_fractional": [["Ge", 0.9974, 0.0427, 0.3803], ["Ge", 0.2955, 0.2925, 0.373], ["Ge", 0.9654, 0.491, 0.3775], ["Ge", 0.271, 0.7769, 0.3795], ["Ge", 0.4728, 0.9905, 0.3733], ["Ge", 0.7521, 0.2924, 0.3746], ["Ge", 0.5084, 0.5089, 0.3666], ["Ge", 0.7028, 0.7211, 0.3801], ["Ge", 0.1225, 0.3881, 0.3422], ["Ge", 0.3736, 0.1338, 0.3342], ["Ge", 0.1212, 0.892, 0.3447], ["Ge", 0.3676, 0.637, 0.3377], ["Ge", 0.6301, 0.3863, 0.3306], ["Ge", 0.8688, 0.145, 0.3394], ["Ge", 0.621, 0.8757, 0.3403], ["Ge", 0.8635, 0.635, 0.3404], ["Ge", 0.0047, 0.2567, 0.3018], ["Ge", 0.2456, 1.0, 0.3012], ["Ge", 0.0016, 0.7582, 0.3045], ["Ge", 0.2482, 0.5037, 0.3016], ["Ge", 0.5046, 0.252, 0.2982], ["Ge", 0.7514, 0.0027, 0.3031], ["Ge", 0.5007, 0.7533, 0.3005], ["Ge", 0.7585, 0.5107, 0.2981], ["Ge", 0.125, 0.125, 0.2628], ["Ge", 0.375, 0.375, 0.2628], ["Ge", 0.125, 0.625, 0.2628], ["Ge", 0.375, 0.875, 0.2628], ["Ge", 0.625, 0.125, 0.2628], ["Ge", 0.875, 0.375, 0.2628], ["Ge", 0.625, 0.625, 0.2628], ["Ge", 0.875, 0.875, 0.2628], ["Ge", 0.0, 0.0, 0.2252], ["Ge", 0.25, 0.25, 0.2252], ["Ge", 0.0, 0.5, 0.2252], ["Ge", 0.25, 0.75, 0.2252], ["Ge", 0.5, 0.0, 0.2252], ["Ge", 0.75, 0.25, 0.2252], ["Ge", 0.5, 0.5, 0.2252], ["Ge", 0.75, 0.75, 0.2252], ["Ge", 0.125, 0.375, 0.1877], ["Ge", 0.375, 0.125, 0.1877], ["Ge", 0.125, 0.875, 0.1877], ["Ge", 0.375, 0.625, 0.1877], ["Ge", 0.625, 0.375, 0.1877], ["Ge", 0.875, 0.125, 0.1877], ["Ge", 0.625, 0.875, 0.1877], ["Ge", 0.875, 0.625, 0.1877], ["Ge", 0.0, 0.25, 0.1501], ["Ge", 0.25, 0.0, 0.1501], ["Ge", 0.0, 0.75, 0.1501], ["Ge", 0.25, 0.5, 0.1501], ["Ge", 0.5, 0.25, 0.1501], ["Ge", 0.75, 0.0, 0.1501], ["Ge", 0.5, 0.75, 0.1501], ["Ge", 0.75, 0.5, 0.1501], ["Ge", 0.125, 0.125, 0.1126], ["Ge", 0.375, 0.375, 0.1126], ["Ge", 0.125, 0.625, 0.1126], ["Ge", 0.375, 0.875, 0.1126], ["Ge", 0.625, 0.125, 0.1126], ["Ge", 0.875, 0.375, 0.1126], ["Ge", 0.625, 0.625, 0.1126], ["Ge", 0.875, 0.875, 0.1126], ["Ge", 0.999, 0.9998, 0.0764], ["Ge", 0.2512, 0.2468, 0.0741], ["Ge", 0.0037, 0.4978, 0.0727], ["Ge", 0.25, 0.7505, 0.0753], ["Ge", 0.4999, 0.9957, 0.0752], ["Ge", 0.755, 0.2438, 0.0743], ["Ge", 0.5042, 0.4951, 0.0758], ["Ge", 0.7564, 0.7477, 0.073], ["Ge", 0.1242, 0.3653, 0.0341], ["Ge", 0.3633, 0.1045, 0.0377], ["Ge", 0.1331, 0.8896, 0.0404], ["Ge", 0.3675, 0.6111, 0.0407], ["Ge", 0.6361, 0.3757, 0.0384], ["Ge", 0.8719, 0.1086, 0.0367], ["Ge", 0.6221, 0.8697, 0.038], ["Ge", 0.8898, 0.6305, 0.0332], ["Ge", 0.982, 0.2435, 0.9973], ["Ge", 0.1899, 0.0484, 0.9968], ["Ge", 0.0418, 0.7546, 0.9983], ["Ge", 0.2654, 0.4821, 0.9969], ["Ge", 0.4855, 0.2539, 0.0097], ["Ge", 0.7359, 0.994, 0.9974], ["Ge", 0.509, 0.7181, 0.0063], ["Ge", 0.7821, 0.4777, 0.9995], ["O", 0.0338, 0.1576, 0.7717], ["Nb", 0.383, 0.1675, 0.8147], ["O", 0.5547, 0.9772, 0.9378], ["O", 0.0352, 0.188, 0.872], ["Nb", 0.2404, 0.6574, 0.7936], ["O", 0.1002, 0.5482, 0.6173], ["O", 0.2407, 0.7012, 0.4186], ["O", 0.2228, 0.2405, 0.9243], ["O", 0.0784, 0.3679, 0.7341], ["Nb", 0.1873, 0.2629, 0.8778], ["O", 0.146, 0.6065, 0.7189], ["O", 0.4317, 0.3831, 0.3899], ["O", 0.3111, 0.1578, 0.7715], ["O", 0.4108, 0.7722, 0.9746], ["O", 0.6764, 0.2313, 0.8063], ["O", 0.8627, 0.3835, 0.3932], ["Nb", 0.8977, 0.1952, 0.9069], ["Nb", 0.4909, 0.2318, 0.4234], ["O", 0.3575, 0.1219, 0.5338], ["O", 0.3487, 0.5172, 0.6888], ["O", 0.8882, 0.0426, 0.4569], ["O", 0.1887, 0.0108, 0.6474], ["O", 0.1856, 0.3684, 0.6574], ["Nb", 0.6167, 0.5675, 0.9342], ["Nb", 0.3287, 0.7817, 0.8671], ["O", 0.8936, 0.438, 0.625], ["Nb", 0.3195, 0.2137, 0.5002], ["O", 0.0443, 0.0051, 0.8258], ["O", 0.9343, 0.3127, 0.8144], ["O", 0.1604, 0.701, 0.842], ["O", 0.2282, 0.9554, 0.9599], ["O", 0.0493, 0.5724, 0.547], ["O", 0.3768, 0.8854, 0.3924], ["O", 0.2277, 0.9089, 0.8558], ["O", 0.3237, 0.2152, 0.4129], ["O", 0.5054, 0.4565, 0.927], ["O", 0.9009, 0.378, 0.9987], ["O", 0.5126, 0.0709, 0.8158], ["O", 0.9797, 0.9975, 0.6722], ["O", 0.1648, 0.3102, 0.807], ["O", 0.7356, 0.2181, 0.9151], ["Nb", 0.0298, 0.1317, 0.4695], ["Nb", 0.1645, 0.2516, 0.7573], ["O", 0.0396, 0.0216, 0.5088], ["Nb", 0.0009, 0.8604, 0.5146], ["O", 0.9252, 0.7978, 0.8168], ["O", 0.9299, 0.8666, 0.7463], ["O", 0.6781, 0.1195, 0.9779], ["O", 0.1283, 0.7823, 0.6113], ["Hf", 0.0885, 0.4191, 0.5214], ["O", 0.3531, 0.6175, 0.757], ["O", 0.9016, 0.6644, 0.9182], ["Nb", 0.8284, 0.8637, 0.7842], ["Nb", 0.9032, 0.5754, 0.6587], ["O", 0.248, 0.3483, 0.5191], ["O", 0.9795, 0.7237, 0.6764], ["Nb", 0.6178, 0.3766, 0.7937], ["O", 0.4799, 0.213, 0.9033], ["O", 0.7338, 0.7848, 0.4218], ["O", 0.3366, 0.3736, 0.8817], ["O", 0.7424, 0.8379, 0.8969], ["Nb", 0.7487, 0.6017, 0.7392], ["O", 0.7853, 0.8856, 0.9677], ["O", 0.311, 0.5083, 0.8168], ["O", 0.8923, 0.6664, 0.613], ["O", 0.6931, 0.9146, 0.8172], ["O", 0.8919, 0.0227, 0.9169], ["Nb", 0.953, 0.137, 0.8153], ["Nb", 0.0438, 0.4334, 0.8239], ["O", 0.7703, 0.5776, 0.6876], ["O", 0.0116, 0.4814, 0.6803], ["O", 0.9785, 0.8131, 0.5592], ["O", 0.4539, 0.3111, 0.8198], ["Nb", 0.4172, 0.4788, 0.8503], ["O", 0.6464, 0.2798, 0.41], ["O", 0.182, 0.6992, 0.9834], ["Nb", 0.0482, 0.381, 0.6213], ["O", 0.371, 0.3563, 0.9953], ["O", 0.2211, 0.7289, 0.9077], ["O", 0.0702, 0.352, 0.5738], ["O", 0.1185, 0.4142, 0.8682], ["O", 0.2698, 0.4792, 0.9512], ["O", 0.521, 0.3751, 0.7546], ["O", 0.0065, 0.8304, 0.9595], ["Nb", 0.1824, 0.4508, 0.7001], ["O", 0.6038, 0.6029, 0.392], ["O", 0.2015, 0.1386, 0.4735], ["O", 0.3514, 0.7506, 0.815], ["Nb", 0.0732, 0.8461, 0.8443], ["O", 0.0033, 0.8494, 0.8862], ["Hf", 0.0834, 0.8619, 0.6564], ["Nb", 0.5748, 0.8695, 0.8989], ["O", 0.6277, 0.0394, 0.8784], ["O", 0.5978, 0.6103, 0.9856], ["O", 0.7031, 0.544, 0.89], ["O", 0.4685, 0.2464, 0.4709], ["O", 0.9718, 0.2054, 0.9522], ["O", 0.9072, 0.3685, 0.904], ["O", 0.1207, 0.5186, 0.4795], ["O", 0.0985, 0.5435, 0.7925], ["Nb", 0.8615, 0.8808, 0.4392], ["O", 0.5753, 0.4874, 0.8288], ["O", 0.8318, 0.0489, 0.7919], ["O", 0.2904, 0.3794, 0.7364], ["O", 0.0563, 0.1224, 0.4165], ["O", 0.5706, 0.7179, 0.9227], ["O", 0.0216, 0.2217, 0.6382], ["Nb", 0.2731, 0.8009, 0.9483], ["O", 0.0055, 0.2771, 0.4902], ["O", 0.9115, 0.6317, 0.7402], ["O", 0.1105, 0.7677, 0.4927], ["O", 0.7383, 0.4704, 0.7701], ["Nb", 0.4301, 0.5055, 0.7304], ["Hf", 0.376, 0.3352, 0.9355], ["Nb", 0.8659, 0.529, 0.8944], ["O", 0.1361, 0.7716, 0.7737], ["O", 0.9953, 0.7985, 0.4327], ["Nb", 0.0344, 0.6675, 0.5885], ["O", 0.1625, 0.1601, 0.7122], ["O", 0.5205, 0.0742, 0.4114], ["O", 0.2791, 0.1495, 0.8532], ["O", 0.8261, 0.1339, 0.8545], ["Nb", 0.881, 0.8599, 0.925], ["O", 0.577, 0.582, 0.7257], ["O", 0.8589, 0.8383, 0.4903], ["Nb", 0.6811, 0.0679, 0.8312], ["Nb", 0.0923, 0.1151, 0.6696], ["O", 0.7247, 0.7475, 0.7636], ["O", 0.4025, 0.6173, 0.874], ["Nb", 0.5953, 0.1359, 0.9278], ["O", 0.9262, 0.5374, 0.8488], ["Hf", 0.1066, 0.6566, 0.4493], ["O", 0.149, 0.8407, 0.7037], ["O", 0.0158, 0.5634, 0.4141], ["O", 0.3891, 0.8574, 0.9113], ["Nb", 0.0525, 0.7383, 0.7298], ["O", 0.7598, 0.4942, 0.9536], ["O", 0.4948, 0.2257, 0.9638], ["O", 0.4962, 0.8371, 0.8576], ["O", 0.8757, 0.9526, 0.3925]]}, "structure_after_r2scan": {"lattice_angstrom": [[11.361, 0.0, 0.0], [0.0, 11.361, 0.0], [0.0, 0.0, 37.832]], "sites_fractional": [["Ge", 0.9962, 0.0225, 0.3775], ["Ge", 0.2957, 0.2885, 0.373], ["Ge", 0.964, 0.4889, 0.376], ["Ge", 0.274, 0.7704, 0.3769], ["Ge", 0.4695, 0.9856, 0.3718], ["Ge", 0.7535, 0.2889, 0.3734], ["Ge", 0.5086, 0.5049, 0.3648], ["Ge", 0.7037, 0.7135, 0.3787], ["Ge", 0.1235, 0.3875, 0.3425], ["Ge", 0.3712, 0.1312, 0.334], ["Ge", 0.1224, 0.8825, 0.3432], ["Ge", 0.3698, 0.6332, 0.336], ["Ge", 0.6309, 0.382, 0.3298], ["Ge", 0.8708, 0.1391, 0.3398], ["Ge", 0.6219, 0.8729, 0.3407], ["Ge", 0.8627, 0.6301, 0.3391], ["Ge", 0.0038, 0.2549, 0.3018], ["Ge", 0.2439, 0.9974, 0.3004], ["Ge", 0.0004, 0.7539, 0.303], ["Ge", 0.2475, 0.5016, 0.3006], ["Ge", 0.5026, 0.2492, 0.2978], ["Ge", 0.751, 0.0014, 0.3026], ["Ge", 0.502, 0.7529, 0.2998], ["Ge", 0.7571, 0.5082, 0.297], ["Ge", 0.125, 0.125, 0.2628], ["Ge", 0.375, 0.375, 0.2628], ["Ge", 0.125, 0.625, 0.2628], ["Ge", 0.375, 0.875, 0.2628], ["Ge", 0.625, 0.125, 0.2628], ["Ge", 0.875, 0.375, 0.2628], ["Ge", 0.625, 0.625, 0.2628], ["Ge", 0.875, 0.875, 0.2628], ["Ge", 0.0, 0.0, 0.2252], ["Ge", 0.25, 0.25, 0.2252], ["Ge", 0.0, 0.5, 0.2252], ["Ge", 0.25, 0.75, 0.2252], ["Ge", 0.5, 0.0, 0.2252], ["Ge", 0.75, 0.25, 0.2252], ["Ge", 0.5, 0.5, 0.2252], ["Ge", 0.75, 0.75, 0.2252], ["Ge", 0.125, 0.375, 0.1877], ["Ge", 0.375, 0.125, 0.1877], ["Ge", 0.125, 0.875, 0.1877], ["Ge", 0.375, 0.625, 0.1877], ["Ge", 0.625, 0.375, 0.1877], ["Ge", 0.875, 0.125, 0.1877], ["Ge", 0.625, 0.875, 0.1877], ["Ge", 0.875, 0.625, 0.1877], ["Ge", 0.0, 0.25, 0.1501], ["Ge", 0.25, 0.0, 0.1501], ["Ge", 0.0, 0.75, 0.1501], ["Ge", 0.25, 0.5, 0.1501], ["Ge", 0.5, 0.25, 0.1501], ["Ge", 0.75, 0.0, 0.1501], ["Ge", 0.5, 0.75, 0.1501], ["Ge", 0.75, 0.5, 0.1501], ["Ge", 0.125, 0.125, 0.1126], ["Ge", 0.375, 0.375, 0.1126], ["Ge", 0.125, 0.625, 0.1126], ["Ge", 0.375, 0.875, 0.1126], ["Ge", 0.625, 0.125, 0.1126], ["Ge", 0.875, 0.375, 0.1126], ["Ge", 0.625, 0.625, 0.1126], ["Ge", 0.875, 0.875, 0.1126], ["Ge", 0.9969, 0.0017, 0.0776], ["Ge", 0.249, 0.2512, 0.0753], ["Ge", 0.0021, 0.5013, 0.0729], ["Ge", 0.2537, 0.7473, 0.0754], ["Ge", 0.504, 0.9897, 0.075], ["Ge", 0.7528, 0.2445, 0.0754], ["Ge", 0.5017, 0.4972, 0.0762], ["Ge", 0.7523, 0.7525, 0.0718], ["Ge", 0.1296, 0.3738, 0.0356], ["Ge", 0.3778, 0.1226, 0.0403], ["Ge", 0.1163, 0.8751, 0.0415], ["Ge", 0.37, 0.6121, 0.0389], ["Ge", 0.6375, 0.3815, 0.0397], ["Ge", 0.8678, 0.1073, 0.0384], ["Ge", 0.6179, 0.8704, 0.0327], ["Ge", 0.8864, 0.6337, 0.0327], ["Ge", 0.9775, 0.2551, 0.0068], ["Ge", 0.2388, 0.0023, 0.0062], ["Ge", 0.0375, 0.748, 0.9956], ["Ge", 0.2696, 0.4805, 0.9966], ["Ge", 0.4976, 0.2616, 0.009], ["Ge", 0.7513, 0.9867, 0.9951], ["Ge", 0.5029, 0.7154, 0.0009], ["Ge", 0.7749, 0.4854, 0.0002], ["O", 0.0362, 0.132, 0.7594], ["Nb", 0.3352, 0.1733, 0.809], ["O", 0.5476, 0.9767, 0.937], ["O", 0.0353, 0.1579, 0.8898], ["Nb", 0.2013, 0.6378, 0.7893], ["O", 0.0771, 0.4987, 0.6112], ["O", 0.2468, 0.6863, 0.4148], ["O", 0.2433, 0.2232, 0.9316], ["O", 0.0601, 0.3305, 0.7234], ["Nb", 0.1822, 0.2331, 0.8862], ["O", 0.1065, 0.5689, 0.7099], ["O", 0.4331, 0.3787, 0.3881], ["O", 0.2976, 0.1252, 0.7629], ["O", 0.3964, 0.7432, 0.9676], ["O", 0.6373, 0.2323, 0.802], ["O", 0.8632, 0.3806, 0.3919], ["Nb", 0.9066, 0.1726, 0.9218], ["Nb", 0.4934, 0.2273, 0.4222], ["O", 0.368, 0.106, 0.532], ["O", 0.3011, 0.4933, 0.6792], ["O", 0.8924, 0.0244, 0.4548], ["O", 0.1598, 0.9897, 0.6295], ["O", 0.1208, 0.3042, 0.6494], ["Nb", 0.6239, 0.5641, 0.93], ["Nb", 0.3216, 0.7792, 0.8639], ["O", 0.8504, 0.4142, 0.6155], ["Nb", 0.3262, 0.1931, 0.4977], ["O", 0.0301, 0.0147, 0.821], ["O", 0.943, 0.2835, 0.8072], ["O", 0.098, 0.6987, 0.8308], ["O", 0.2447, 0.9495, 0.9637], ["O", 0.0711, 0.5514, 0.5408], ["O", 0.3741, 0.8812, 0.3914], ["O", 0.2069, 0.8911, 0.8503], ["O", 0.3232, 0.2184, 0.414], ["O", 0.506, 0.4603, 0.9269], ["O", 0.8873, 0.3773, 0.001], ["O", 0.4667, 0.0825, 0.8158], ["O", 0.9673, 0.9862, 0.6633], ["O", 0.1755, 0.2846, 0.7954], ["O", 0.7456, 0.2041, 0.9073], ["Nb", 0.0398, 0.1082, 0.4658], ["Nb", 0.1661, 0.2022, 0.7387], ["O", 0.0445, 0.9993, 0.5061], ["Nb", 0.011, 0.8381, 0.5125], ["O", 0.8945, 0.8184, 0.8084], ["O", 0.9067, 0.8316, 0.7351], ["O", 0.714, 0.1086, 0.9694], ["O", 0.1338, 0.7346, 0.6102], ["Hf", 0.0941, 0.3976, 0.5132], ["O", 0.3128, 0.5719, 0.7541], ["O", 0.8905, 0.6615, 0.9182], ["Nb", 0.8025, 0.8615, 0.7711], ["Nb", 0.8695, 0.5548, 0.6487], ["O", 0.251, 0.3264, 0.517], ["O", 0.951, 0.705, 0.6666], ["Nb", 0.5761, 0.3762, 0.789], ["O", 0.4917, 0.2187, 0.9026], ["O", 0.7412, 0.7668, 0.4209], ["O", 0.3305, 0.3648, 0.8839], ["O", 0.7314, 0.8459, 0.9019], ["Nb", 0.7116, 0.5917, 0.7292], ["O", 0.8114, 0.8638, 0.9721], ["O", 0.2498, 0.4959, 0.8226], ["O", 0.8872, 0.6377, 0.6025], ["O", 0.6627, 0.9325, 0.8032], ["O", 0.891, 0.0135, 0.9233], ["Nb", 0.9271, 0.1148, 0.7988], ["Nb", 0.067, 0.3906, 0.8161], ["O", 0.7343, 0.5703, 0.6764], ["O", 0.9681, 0.459, 0.6725], ["O", 0.9915, 0.7909, 0.5577], ["O", 0.4121, 0.3151, 0.8147], ["Nb", 0.3825, 0.4715, 0.849], ["O", 0.6496, 0.2722, 0.4091], ["O", 0.1792, 0.685, 0.9846], ["Nb", 0.9966, 0.3445, 0.6084], ["O", 0.3817, 0.3583, 0.9946], ["O", 0.2068, 0.7252, 0.9036], ["O", 0.023, 0.33, 0.5609], ["O", 0.1157, 0.3639, 0.8644], ["O", 0.2692, 0.4727, 0.951], ["O", 0.4818, 0.3636, 0.7494], ["O", 0.0334, 0.8194, 0.9544], ["Nb", 0.1419, 0.4162, 0.6888], ["O", 0.6032, 0.5971, 0.3906], ["O", 0.2113, 0.1105, 0.4718], ["O", 0.3155, 0.7249, 0.8129], ["Nb", 0.0438, 0.8481, 0.8388], ["O", 0.9783, 0.8509, 0.8821], ["Hf", 0.0644, 0.8401, 0.6475], ["Nb", 0.5562, 0.8685, 0.8986], ["O", 0.6117, 0.0298, 0.8757], ["O", 0.606, 0.6187, 0.9818], ["O", 0.7122, 0.5168, 0.8888], ["O", 0.4742, 0.2324, 0.4701], ["O", 0.9934, 0.192, 0.9645], ["O", 0.9208, 0.3602, 0.9137], ["O", 0.1268, 0.4977, 0.4719], ["O", 0.0694, 0.5181, 0.7859], ["Nb", 0.8687, 0.8654, 0.4376], ["O", 0.5351, 0.4872, 0.8246], ["O", 0.8283, 0.0292, 0.7672], ["O", 0.2701, 0.3386, 0.7208], ["O", 0.064, 0.0964, 0.4138], ["O", 0.5654, 0.7101, 0.9154], ["O", 0.9734, 0.1786, 0.6178], ["Nb", 0.254, 0.7867, 0.9459], ["O", 0.0137, 0.2563, 0.4835], ["O", 0.8746, 0.6072, 0.7297], ["O", 0.1221, 0.7454, 0.4912], ["O", 0.6924, 0.4701, 0.7633], ["Nb", 0.3914, 0.4821, 0.7209], ["Hf", 0.3858, 0.3314, 0.9364], ["Nb", 0.8783, 0.5031, 0.8949], ["O", 0.1157, 0.7414, 0.7607], ["O", 0.0118, 0.799, 0.4317], ["Nb", 0.0398, 0.6342, 0.5831], ["O", 0.1591, 0.1224, 0.6958], ["O", 0.5174, 0.07, 0.4097], ["O", 0.2561, 0.1389, 0.8527], ["O", 0.8006, 0.1075, 0.8341], ["Nb", 0.8773, 0.8307, 0.9242], ["O", 0.5348, 0.5595, 0.7147], ["O", 0.8702, 0.8133, 0.4883], ["Nb", 0.6396, 0.0677, 0.827], ["Nb", 0.0727, 0.1022, 0.6513], ["O", 0.693, 0.7391, 0.7513], ["O", 0.3815, 0.6142, 0.8716], ["Nb", 0.6055, 0.133, 0.9244], ["O", 0.9389, 0.4972, 0.8516], ["Hf", 0.1141, 0.6459, 0.4459], ["O", 0.1281, 0.8103, 0.6931], ["O", 0.0032, 0.5695, 0.4125], ["O", 0.3752, 0.854, 0.9098], ["Nb", 0.0225, 0.707, 0.7183], ["O", 0.7584, 0.4905, 0.9543], ["O", 0.5156, 0.2238, 0.9641], ["O", 0.4796, 0.8403, 0.8546], ["O", 0.8762, 0.9303, 0.3896]]}, "definitions": "The barrier for holes is the channel's valence edge less the insulator's, and that for electrons is the insulator's conduction edge less the channel's. By our own rule, the glass's valence edge passes over one filled level for every 20 anions, which in oxides usually puts it 0.2 to 0.7 eV under the highest, and with nitrogen can put it further. Its conduction edge passes over up to as many empty levels that are spread over fewer than ten atoms.", "run_times": ["r²SCAN and HSE06 on the channel's crystal in our DFT code (8 atoms): 44 s on 16 vCPUs (Intel Xeon).", "melt, quench and vibrations of the glass with PET-MAD, 6 runs (100 atoms): 1,700 to 2,120 s each on 4 vCPUs (AMD EPYC).", "r²SCAN relaxation of the glass in our DFT code, 6 runs (100 atoms): 446 to 1,122 s each on 16 vCPUs (AMD EPYC, Intel Xeon).", "levels of the glass in our DFT code, once with HSE06 and twice with dielectric-dependent PBE0, 6 runs (100 atoms): 338 to 763 s each on 16 vCPUs (AMD EPYC, Intel Xeon).", "melt and quench of the insulator on the channel with PET-MAD, 10 runs (228 atoms): 1,002 to 1,416 s each on 16 vCPUs (AMD EPYC).", "r²SCAN relaxation of the stack in our DFT code, 10 runs (228 atoms): 453 to 1,365 s each on 16 vCPUs (AMD EPYC, Intel Xeon)."]}